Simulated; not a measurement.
{"formula": "La2Pd3GaAs4", "space_group": "P-4m2", "property": "plasma frequency and Fermi velocity", "method": {"name": "r²SCAN", "program": "The DFT code and BoltzTraP2 26.3.1", "known_error": "In our tests on 28 metals, its plasma frequencies missed the measured ones by 13% in the median and were mostly too high, most of all in the magnets Fe and FeSn, at 1.7 and 2.6 times the measured."}, "notes": ["BoltzTraP2 interpolated the bands from 660 irreducible k-points. The sums over the Fermi surface are at 300 K, without spin–orbit coupling. The plasma frequency is Drude's, unscreened. All electrons are taken to have one mean free path λ, which isn't calculated. Correlations that make electrons heavier are left out."], "structure": {"cell": {"a": 4.547, "c": 9.768}, "sites": [["La", "2g", 0, 0.5, 0.2577], ["Pd", "1a", 0, 0, 0], ["Pd", "2g", 0, 0.5, 0.614], ["Ga", "1b", 0.5, 0.5, 0], ["As", "1c", 0.5, 0.5, 0.5], ["As", "1d", 0, 0, 0.5], ["As", "2g", 0, 0.5, 0.868]], "relaxed_in": "r²SCAN", "starting_structure": "a calculated one from the Alexandria database"}, "values": {"plasma_frequency_eV": 3.39, "rms_fermi_velocity_1e5_m_per_s": 4.25, "resistivity_times_mean_free_path_1e-16_ohm_m2": 20.4, "lowest_plasma_frequency_eV": 2.14, "highest_plasma_frequency_eV": 3.87, "resistivity_times_mean_free_path_along_best_axis_1e-16_ohm_m2": 16.2, "resistivity_times_mean_free_path_along_worst_axis_1e-16_ohm_m2": 43.0}, "ground_state": {"method": "r²SCAN", "program": "dft", "energy_above_hull_meV_per_atom": 133, "magnetic_order": "none"}, "notes_on_the_results": {"notes": ["The plasma frequency is 3.87 eV in the ab plane and 2.14 along c, with a root mean square of 3.39. On their own k-mesh, these sums have 0.49 states per eV and atom at the Fermi level.", "The resistivity times λ is 16.2 × 10⁻¹⁶ Ω m² in the ab plane and 43.0 along c, with a harmonic mean of 20.4."]}, "run_times": {"this_property": ["r²SCAN single point with band energies (10 atoms, 216 k-points, bands at 50 k-points): 33 s on 4 vCPUs (Intel Xeon).", "r²SCAN single point with band energies, 6 runs (10 atoms, 216 k-points): from 22 s (bands at 108 k-points) to 88 s (bands at 660 k-points) on 16 vCPUs, summing to 5.1 min.", "BoltzTraP2, band interpolation and Boltzmann transport, 4 runs (10 atoms): from 4 s (6 bands, 50 irreducible k-points) to 7 s (6 bands, 660 irreducible k-points) on 4 vCPUs (AMD EPYC), summing to 21 s.", "Together these used 85 vCPU-minutes."]}}